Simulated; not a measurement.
{"formula": "CuInZrSe3", "space_group": "Cmcm", "property": "point defect", "of": {"defect": "Co on Zr's site"}, "method": {"name": "r²SCAN supercell at one k-point, searched from several starting structures in PBEsol, corrected for its size, and set against HSE06's band edges", "program": "VASP 6.6.1, with our DFT code for the band edges and the permittivity, and pydefect 0.10.1 for the correction", "known_error": "Twenty-nine levels of Ti to Cu, nearly all in tetrahedral semiconductors, were 0.2 eV from measured ones on average, but both in gaps of over 3.5 eV were 0.8 too high; formation energies were 0.5 eV off for Schottky and Frenkel pairs, nearly all in halides, and a like calculation of neutral oxygen vacancies was 0.8 eV off."}, "notes": ["Charges from +1 to −3 were calculated, in a supercell of 60 atoms whose images lie 10.1 Å apart. There, at one mean-value k-point, away from Γ, VASP relaxed 27 defect structures with PBEsol, and then, with r²SCAN, the best at each charge that the defect held. A relaxation stops, often at its first step in the second functional, once it is predicted to gain under 4 meV more in the first or 8 meV in the second, and that gain is counted. One that runs out of steps may have up to 50 meV left. The size correction (after Kumagai and Oba) uses a static permittivity of 40 to 75 by axis, from our DFT code's perturbation theory with r²SCAN. That functional gives this crystal a direct gap of only 0.44 eV, so the permittivity is a rough one, from a coarse k-mesh that avoids the points of high symmetry.", "Where Co has a partly filled d or f shell, its levels are less sure, since r²SCAN misplaces such a shell.", "Only the nearest neighbours are listed, so longer bonds may be left out.", "The remaining notes are on the crystal's structure and ground state.", "r²SCAN puts Cu's and Ag's filled d levels too high, so such a compound's gap is typically 0.6 to 1.1 eV too narrow, and can close."], "caution": "Some of these results are doubtful; see the notes after them.", "values": {"host_band_gap_eV": 0.79, "stable_charges": [-1, -2, -3], "further_charges_may_be_stable": true, "transition_levels": [{"charges": "-1/-2", "above_valence_band_eV": null, "below_conduction_band_eV": null}, {"charges": "-2/-3", "above_valence_band_eV": 0.46, "below_conduction_band_eV": 0.33}], "formation_energy_with_fermi_level_at_valence_band_top_eV": {"-1": null, "-2": 1.95, "-3": 2.41}, "formation_energy_with_fermi_level_in_mid_gap_eV": 1.16, "growth_for_these_energies": {"favours_the_defect": "most", "chemical_potentials_from_elements_at_0_K_eV": {"Co": 0.0, "Zr": -2.99}, "in_equilibrium_with": ["the phases into which the crystal would decompose, in its place", "elemental Co", "elemental Cu", "solid InSe from the Materials Project", "solid ZrSe₂ from the Materials Project", "solid CuInSe₂ from the Materials Project"]}, "unpaired_electrons": {"-2": 3, "-3": 2}, "capture_of_a_carrier": {"charge_before": -3, "captures": "hole", "zero_phonon_line_eV": 0.46, "relaxation_energy_eV": 0.32, "mean_phonon_energy_meV": 10, "huang_rhys_factor": 32.9, "classical_barrier_to_nonradiative_capture_eV": 0.01, "emission_peak_if_radiative_eV": null, "emission_width_at_300_K_eV": null}}, "structure": {"cell": {"a": 3.845, "b": 14.425, "c": 10.137}, "sites": [["Cu", "4c", 0, 0.4647, 0.25], ["In", "4c", 0, 0.749, 0.25], ["Zr", "4a", 0, 0, 0], ["Se", "4c", 0, 0.0691, 0.25], ["Se", "8f", 0, 0.3716, 0.0532]], "relaxed_in": "r²SCAN", "starting_structure": "a calculated one from the Alexandria database"}, "ground_state": {"method": "r²SCAN", "program": "our DFT code", "energy_above_hull_meV_per_atom": 51, "magnetic_order": "none"}, "notes_on_the_results": {"notes": ["Aligned by the mean electrostatic potential, HSE06's valence-band top lies 0.23 eV below r²SCAN's, and its conduction-band bottom 0.11 eV above r²SCAN's, whose gap is 0.44 eV with the supercell's settings. Unless it is said below, a deep level stays put while those edges move, so its depth changes by that edge's shift.", "The level (−1/−2) isn't given: a further hole may well be held like the one before it, but this method can't show how deeply. It isn't known whether the defect can turn positive.", "At a charge of −2, with three unpaired electrons and 87% of the atoms' spin on one Co, it has 6 Se at 2.66 to 2.72 Å and 4 Cu at 3.33 Å, where Zr had 6 Se at 2.72 Å and 4 Cu at 3.22 Å. At a charge of −3, with two unpaired electrons and 92% of the atoms' spin on one Co, it has 4 Se at 2.43 to 2.71 Å, 1 Zr at 2.87 Å and 2 Cu at 2.91 Å, where Zr had 6 Se at 2.72 Å and 4 Cu at 3.22 Å (of which 2 Cu are now 3.87 to 3.90 Å away and 2 Se are now 3.54 to 3.57 Å away), and lies 0.8 Å off the site.", "These energies put the crystal 51 meV per atom above its competing phases of other formulas, so it is taken as level with them, which narrows the chemical potentials' range or fixes them.", "At a charge of −3 the defect can capture a hole from the valence-band top, which frees 0.46 eV. The atoms then move, by 10.7 amu^½ Å in mass-weighted distance, and give 0.32 eV to phonons, so the emission peaks at 0.14 eV. Of that relaxation, 0.08 eV is the correction for the cell's size, mostly for the ions' polarisation beyond it. The motion and its forces are only those within the cell. By the forces that set off that motion, the phonons' mean energy is 10 meV, and so the Huang–Rhys factor is 33. That makes the band 0.13 eV wide at half its height in the cold, and 0.31 eV at 300 K. The two states' parabolas cross 0.01 eV up, which is the classical barrier to capture without light. Any error in HSE06's gap passes into these energies. Stiff modes rule the phonons' mean energy, so the Huang–Rhys factor is a lower bound. This isn't the light of a transition within Co's own d or f shells, which wasn't calculated. By these energies so much of what the capture frees goes to phonons that it would hardly give light, so its peak and width are only for information. In our tests in GaN, this method's emission peaks were 0.15 to 0.9 eV too low.", "These further numbers aren't settled. A state at a charge of 0 isn't counted, since some of the charge is in a band. If it is counted, then by r²SCAN's own states, at 0, −1, −2 and −3, (−1/−2) lies 0.30 eV inside the valence band, and (0/−1) lies 0.02 eV inside the valence band. A carrier in a wide orbital is counted from its band edge there, and moves with it from r²SCAN to HSE06. The energy of so spread a hole depends on the cell. At its one k-point, the perfect crystal's highest filled level lies 0.22 eV below the valence-band top.", "Whether a charge more positive than −1 is stable isn't known, since that turns on an energy that this method can't give.", "These numbers aren't settled, and are only for information. With the Fermi level at the valence-band top, the formation energy came out at 1.94 eV or less at a charge of 0 and 1.94 eV or less at −1. A bound isn't a run's energy, but that of the next charge with a weakly bound carrier added.", "No growth is in equilibrium with so unstable a crystal. Its own atoms' chemical potentials are on average 0.05 eV higher than those that are used, and one element's may be many times that, which would shift the formation energies, but not the levels."]}, "run_times": {"this_property": ["Our DFT code, r²SCAN single point, 2 runs (12 atoms): 12 s (48 k-points) and 21 s (144 k-points) on 4 vCPUs (AMD EPYC).", "Our DFT code, HSE06 single point with band energies (12 atoms, 81 k-points, bands at 4 k-points): 4.2 min on 16 vCPUs (AMD EPYC).", "Our DFT code, HSE06 single point (12 atoms, 81 k-points): 1.8 min on 16 vCPUs (AMD EPYC).", "Our DFT code, r²SCAN single point with band energies (12 atoms, 80 k-points, bands at 4 k-points): 17 s on 4 vCPUs (AMD EPYC).", "Our DFT code, r²SCAN DFPT permittivity and Born charges with their ground state (12 atoms, 48 k-points): 4.4 min on 16 vCPUs (AMD EPYC).", "Our DFT code, r²SCAN DFPT Γ-point phonons with their ground state (12 atoms, 48 k-points): 22 min on 16 vCPUs (AMD EPYC).", "pydefect, finite-size charge corrections, 31 runs: 2 to 4 s each on 4 vCPUs (AMD EPYC), summing to 78 s.", "Its runs, timed or not, include those on the perfect crystal, and any on an element, but not those behind its hull of competing phases."]}}